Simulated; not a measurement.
{"series": "Na through openings in monolayer 1H-TaS₂", "what_changes": "the opening", "about": "These values are gathered from the members' own records, and the series may have further members that aren't given here. A pair of members is compared in the methods that have both. The methods disagree on it if two put it in opposite orders, each by more than any stated margin, and it's otherwise too close to tell if one is within that margin. Signs are counted likewise. A percentage is null where the mean size is within the margin. Agreement between methods doesn't show that they're right.", "quantities": [{"quantity": "the barrier for one neutral atom to pass through, from where it lands on the upper face (0 where it falls into the opening; a low one can hide a deep trap, as it leaves out the energy to get away), in eV", "methods_and_checks": ["Plane-wave PAW DFT in our DFT code, on a neutral, free-standing sheet. r²SCAN+rVV10 (in TaS₂ and NbS₂, rev-vdW-DF2) relaxed the minima and paths, which the learned potential PET-MAD-S 1.6 proposed, and the other functionals are single points at its structures. The barriers are unchecked, as we found no measured one for a metal's passage through a known opening. Against related measurements, mostly on supported sheets or bulk crystals, r²SCAN+rVV10 missed two of our marks. Taking a top under the free atom's energy plus 0.3 eV as passable, it gave 4 of 5 reported outcomes (3 of them inferred with DFT's help), but not the only one that was blocked, Au at bilayer silica. For K on graphene it gave a binding 46% (0.46 eV) stronger, and a height just over 7% lower, than those on graphite, against marks of 25% and 7%. It met our marks on 6 bond lengths in graphene's holes (1.2% off on average; 4 are EXAFS fits of N-doped carbon powders) and on adatoms' sites and magnetism (5 of 6 right, but not Co's site). The search can miss a lower path or minimum. A second one, with other random starts and twice the effort, moved 5 of 58 random cases' barriers by over 0.1 eV: one down by 0.4 eV (53%), and four up by 8 to 14%. Another learned potential led DFT to a barrier over 0.1 eV lower in 2 of 27 (by 4 to 5%), and to such a deeper minimum in 1 of 28 (by 7% of its binding). Cells about twice as large moved 10 barriers by 0.05 eV on average (1.5% of their mean, but 45% of the smallest), and their binding energies by up to 7%, though the cases that depend most on the k-mesh weren't among them. In 4 cases VASP, on the same structures, differed by up to 0.02 eV in the barrier (at most 8%) and up to 0.13 eV in the binding energy (29% of that one)."], "members": [{"member": "O in place of one S of the upper face", "rev-vdW-DF2": 5.09, "r²SCAN+rVV10": 5.29, "RPBE": 4.67}, {"member": "no defect", "rev-vdW-DF2": 5.85, "r²SCAN+rVV10": 6.13, "RPBE": 5.59}, {"member": "one S vacancy in the upper face", "rev-vdW-DF2": 4.64, "r²SCAN+rVV10": 4.71, "RPBE": 4.54}, {"member": "one Ta vacancy", "rev-vdW-DF2": 0.78, "r²SCAN+rVV10": 0.92, "RPBE": 0.82}, {"member": "two S vacancies, one in each face and as close as they can be", "rev-vdW-DF2": 3.24, "r²SCAN+rVV10": 3.37, "RPBE": 3.23}], "agreement": {"margin": 0.1, "all methods": {"on_each_member's_sign": {"agree": 5, "disagree": 0}, "on_each_pair's_order": {"agree": 10, "disagree": 0}}, "r²SCAN+rVV10 against rev-vdW-DF2": {"on_each_member's_sign": {"agree": 5, "disagree": 0}, "on_each_pair's_order": {"agree": 10, "disagree": 0}, "mean_difference": 0.164, "mean_absolute_difference_as_percent_of_the_mean_size": 4.2, "mean_absolute_difference_in_changes_between_members_as_percent_of_their_mean_size": 4.1}, "RPBE against rev-vdW-DF2": {"on_each_member's_sign": {"agree": 5, "disagree": 0}, "on_each_pair's_order": {"agree": 10, "disagree": 0}, "mean_difference": -0.15, "mean_absolute_difference_as_percent_of_the_mean_size": 4.2, "mean_absolute_difference_in_changes_between_members_as_percent_of_their_mean_size": 9.8}}}, {"quantity": "the atom's binding energy in the deepest minimum that was found at the opening with the sheet's atoms in their places, from the free atom (positive where it binds), in eV", "methods_and_checks": ["Plane-wave PAW DFT in our DFT code, on a neutral, free-standing sheet. r²SCAN+rVV10 (in TaS₂ and NbS₂, rev-vdW-DF2) relaxed the minima and paths, which the learned potential PET-MAD-S 1.6 proposed, and the other functionals are single points at its structures. The barriers are unchecked, as we found no measured one for a metal's passage through a known opening. Against related measurements, mostly on supported sheets or bulk crystals, r²SCAN+rVV10 missed two of our marks. Taking a top under the free atom's energy plus 0.3 eV as passable, it gave 4 of 5 reported outcomes (3 of them inferred with DFT's help), but not the only one that was blocked, Au at bilayer silica. For K on graphene it gave a binding 46% (0.46 eV) stronger, and a height just over 7% lower, than those on graphite, against marks of 25% and 7%. It met our marks on 6 bond lengths in graphene's holes (1.2% off on average; 4 are EXAFS fits of N-doped carbon powders) and on adatoms' sites and magnetism (5 of 6 right, but not Co's site). The search can miss a lower path or minimum. A second one, with other random starts and twice the effort, moved 5 of 58 random cases' barriers by over 0.1 eV: one down by 0.4 eV (53%), and four up by 8 to 14%. Another learned potential led DFT to a barrier over 0.1 eV lower in 2 of 27 (by 4 to 5%), and to such a deeper minimum in 1 of 28 (by 7% of its binding). Cells about twice as large moved 10 barriers by 0.05 eV on average (1.5% of their mean, but 45% of the smallest), and their binding energies by up to 7%, though the cases that depend most on the k-mesh weren't among them. In 4 cases VASP, on the same structures, differed by up to 0.02 eV in the barrier (at most 8%) and up to 0.13 eV in the binding energy (29% of that one)."], "members": [{"member": "O in place of one S of the upper face", "rev-vdW-DF2": 3.19, "r²SCAN+rVV10": 3.36, "RPBE": 2.88}, {"member": "no defect", "rev-vdW-DF2": 3.02, "r²SCAN+rVV10": 3.09, "RPBE": 2.7}, {"member": "one S vacancy in the upper face", "note": "In rev-vdW-DF2 a minimum away from the opening lies 0.19 eV deeper.", "rev-vdW-DF2": 2.56, "r²SCAN+rVV10": 2.82, "RPBE": 2.3}, {"member": "one Ta vacancy", "rev-vdW-DF2": 3.09, "r²SCAN+rVV10": 3.44, "RPBE": 2.95}, {"member": "two S vacancies, one in each face and as close as they can be", "rev-vdW-DF2": 2.65, "r²SCAN+rVV10": 2.95, "RPBE": 2.42}], "agreement": {"margin": 0.1, "all methods": {"on_each_member's_sign": {"agree": 5, "disagree": 0}, "on_each_pair's_order": {"agree": 7, "disagree": 0, "too_close_to_tell": 3}}, "r²SCAN+rVV10 against rev-vdW-DF2": {"on_each_member's_sign": {"agree": 5, "disagree": 0}, "on_each_pair's_order": {"agree": 7, "disagree": 0, "too_close_to_tell": 3}, "mean_difference": 0.23, "mean_absolute_difference_as_percent_of_the_mean_size": 7.9, "mean_absolute_difference_in_changes_between_members_as_percent_of_their_mean_size": 40.6}, "RPBE against rev-vdW-DF2": {"on_each_member's_sign": {"agree": 5, "disagree": 0}, "on_each_pair's_order": {"agree": 7, "disagree": 0, "too_close_to_tell": 3}, "mean_difference": -0.252, "mean_absolute_difference_as_percent_of_the_mean_size": 8.7, "mean_absolute_difference_in_changes_between_members_as_percent_of_their_mean_size": 25.9}}}]}